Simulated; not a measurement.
{"formula": "In2WO6", "space_group": "P4_2/mnm", "property": "elastic stiffness", "method": {"name": "r²SCAN, from the stresses under strains of about 1% with the atoms relaxed, at 0 K", "program": "dft", "known_error": "In our tests of r²SCAN on semiconductors and insulators without moments, the bulk modulus was typically 6% from the measured one (167 crystals), and the shear modulus 4%, mostly too high (57)."}, "notes": ["The constants are the independent ones, in Voigt's notation, with x along a and y in the plane of a and b.", "The first three moduli are a polycrystal's, as Hill's means of Reuss's and Voigt's bounds, and they give the sound speeds and the Debye temperature. The hydrostatic bulk modulus is a single crystal's, in the limit of zero pressure. The minimum conductivity is Cahill's estimate of what vibrations alone would carry in the same solid fully disordered, at high temperature, and isn't the crystal's.", "An elastically stable crystal can still have unstable vibrations.", "The values leave out spin–orbit coupling.", "The remaining notes are on the crystal's structure and ground state.", "The gap in r²SCAN is typically 20 to 30% too narrow, by our tests."], "values": {"bulk_modulus_GPa": 196, "shear_modulus_GPa": 79.1, "young_modulus_GPa": 209, "poisson_ratio": 0.32, "elastically_stable": true, "elastic_constants_GPa": {"C11": 242, "C12": 176, "C13": 138, "C33": 390, "C44": 71.9, "C66": 167}, "density_g_per_cm3": 7.63, "hydrostatic_bulk_modulus_GPa": 193, "bulk_modulus_bounds_GPa": [193, 198], "shear_modulus_bounds_GPa": [67.8, 90.4], "universal_anisotropy_index": 1.7, "bulk_over_shear_modulus": 2.47, "young_moduli_along_x_y_z_GPa": [109, 109, 299], "linear_compressibilities_along_x_y_z_per_TPa": [2.02, 2.02, 1.14], "longitudinal_sound_speed_km_per_s": 6.28, "transverse_sound_speed_km_per_s": 3.22, "mean_sound_speed_km_per_s": 3.61, "debye_temperature_K": 465, "minimum_lattice_thermal_conductivity_W_per_m_K": 1.3}, "structure": {"cell": {"a": 4.817, "c": 9.561}, "sites": [["In", "4e", 0, 0, 0.3355], ["W", "2a", 0, 0, 0], ["O", "4f", 0.2829, 0.2829, 0], ["O", "8j", 0.3117, 0.3117, 0.3504]], "relaxed_in": "r²SCAN", "starting_structure": "a calculated one from the Alexandria database"}, "ground_state": {"method": "r²SCAN", "program": "dft", "energy_above_hull_meV_per_atom": 23, "magnetic_order": "none"}, "notes_on_the_results": {"notes": ["The remaining notes are on the crystal's structure and ground state.", "The crystal lies 23 meV per atom above another structure of this formula, one built by analogy with a form of Fe₂WO₆, in space group Pbcn."]}, "run_times": {"this_property": ["r²SCAN relaxation in a fixed cell for the elastic constants, 5 runs (18 atoms, 100 k-points): from 7 s (2 steps) to 16 s (5 steps) on 16 vCPUs (AMD EPYC), summing to 66 s."]}}